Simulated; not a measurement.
{"formula": "FePt3", "space_group": "Pm-3m", "property": "plasma frequency and Fermi velocity", "method": {"name": "r²SCAN", "program": "The DFT code and BoltzTraP2 26.3.1", "known_error": "In our tests on 28 metals, its plasma frequencies missed the measured ones by 13% in the median and were mostly too high, most of all in the magnets Fe and FeSn, at 1.7 and 2.6 times the measured."}, "notes": ["BoltzTraP2 interpolated the bands from 175 irreducible k-points. The sums over the Fermi surface are at 300 K, without spin–orbit coupling, averaged over magnetic domains. The plasma frequency is Drude's, unscreened. All electrons are taken to have one mean free path λ, which isn't calculated. Correlations that make electrons heavier are left out.", "These are the figures of the magnetic order that is given, and can change much with that order.", "The remaining notes are on the crystal's structure and ground state.", "A non-collinear magnetic order, of which none was calculated, may be lower.", "r²SCAN can give a metal moments that are too large, or that the real one lacks, and can choose the wrong order."], "caution": "The crystal's structure or ground state is in some doubt; see the notes after the results.", "structure": {"cell": {"a": 3.884}, "sites": [["Fe", "1a", 0, 0, 0], ["Pt", "3c", 0, 0.5, 0.5]], "relaxed_in": "r²SCAN", "starting_structure": "a measured one from the Crystallography Open Database"}, "values": {"plasma_frequency_eV": 4.21, "rms_fermi_velocity_1e5_m_per_s": 3.7, "resistivity_times_mean_free_path_1e-16_ohm_m2": 11.0}, "ground_state": {"method": "r²SCAN", "program": "dft", "energy_above_hull_meV_per_atom": 0, "magnetic_order": "antiferromagnetic"}, "notes_on_the_results": {"notes": ["The remaining notes are on the crystal's structure and ground state.", "Learned potentials relaxed some other structures of this formula and put them higher, and DFT didn't calculate them, so one may still be lower.", "In its magnetic order, a distortion strains the crystal by up to 0.8%, which is averaged out in the structure that is given."]}, "run_times": {"this_property": ["r²SCAN single point with band energies, 3 runs (8 atoms, 1,728 k-points, spin-polarised): from 31 s (bands at 175 k-points) to 52 s (bands at 320 k-points) on 16 vCPUs (AMD EPYC), summing to 1.9 min.", "BoltzTraP2, band interpolation and Boltzmann transport, 2 runs (8 atoms, 16 bands): 10 s (72 irreducible k-points) and 10 s (175 irreducible k-points) on 4 vCPUs (AMD EPYC).", "Together these used 32 vCPU-minutes."]}}